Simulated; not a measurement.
{"step": "CH3N* → CH2N* + H*", "face": "Mo(321)", "about": "Part of a network of reactions for the thermal atomic layer deposition of Mo on itself. The slab was cut from the crystal at rev-vdW-DF2's lattice (a = 3.149 Å), and is 8.2 Å thick, with its lowest 45% of atoms held. It has narrow (110) terraces, between close-packed steps. In rev-vdW-DF2's tests of this slab with Cl, CO and an adatom, a finer k-mesh than the energies' moved an energy of adsorption by up to 0.02 eV (0.9%), a wider cell (where the site was the same) by 0.010 eV (0.5%), and more held layers by 0.007 eV (0.4%), where the percentages are of those energies' mean size.", "method": "Plane-wave PAW DFT in our DFT code. rev-vdW-DF2 made the structures and vibrations, from starts that learned potentials proposed, and r²SCAN+rVV10, optB88-vdW and RPBE are single points on those structures. optB88-vdW is close kin to rev-vdW-DF2, so their agreement shows little, and RPBE has no dispersion, so it binds large fragments too weakly. A star marks what is adsorbed. Each fragment is alone in its cell on a clean face, where a film that grows is crowded and rough. Energies are electronic, with no zero-point energy unless they say so. The slab is Mo66, with its lowest 30 atoms held, in a cell of 1.11 nm² by 25 Å, with a dipole correction. Its k-mesh is 2×2 shifted for structures and 3×3 for energies, which are extrapolated from a Gaussian smearing of 0.2 eV. Each energy had a search for lower electronic states. rev-vdW-DF2's also tested for a magnet, and the other methods have spin only where it found one. Wavenumbers are with the slab held still, so by the reduced mass the stretch of a bond to one of its atoms is too low, by up to about half where that atom is much the lighter. Reactants and products are each at their lowest found, and apart, from runs that aren't among those timed here. Atoms count as bonded within 1.22 times the sum of their covalent radii plus 0.1 Å, and hollows of different stacking aren't told apart.", "search": "The learned potential PET-MAD began 18 scans and 40 guesses with the bonds half made, and refined the lowest, which it also tried at 24 other places. Another learned potential climbed from 32 copies of the lowest tops. DFT tried 3 of the lowest paths, and a lower one may exist. Moves between sites and conformers are taken to be faster than the step. One calculator jumped between all these structures, which is the likely cause of any warning on its trajectory's energy.", "known_errors": ["Against 15 barriers of small molecules on Ru, Rh, Ir and NiAl, derived from measurements (three are those of functionals that match molecular beams, one of them RPBE), the mean absolute error was 0.41 eV (46% of the mean size) in rev-vdW-DF2, 0.50 (55%) in r²SCAN+rVV10, 0.35 (39%) in optB88-vdW and 0.16 (18%) in RPBE. On average rev-vdW-DF2 put the 7 from the gas 0.56 eV (77%) too low, the 5 splittings on the surface 0.29 eV (31%) too low and the 3 recombinations 0.28 eV (22%) too high. In rev-vdW-DF2, 29 differences between them of over 0.2 eV (0.87 on average) were 58% off, and 86% had the right sign. So rev-vdW-DF2 missed our pass mark (0.2 eV and 25%, with differences under 50% off and 85% right in sign). RPBE met it. Trends between faces are barely tested. No measured case had a halogen, a precursor or a large ligand, or was on Mo or a silicide.", "A random 162 steps were searched again on PET-MAD alone, about three times as hard and from another seed. In rev-vdW-DF2 its top was over 0.1 eV lower (about 14% of a typical barrier) in 24, and that much higher in 11. Only 10 of the lower ones were converged saddles that lead to the products, and those were at most 0.5 eV lower.", "As a test of the program alone, VASP made r²SCAN+rVV10 single points on the same structures for 1099 steps of smaller fragments without spin. Its barriers differed from our DFT code's by a mean 0.004 eV (0.6% of their mean size), and by at most 0.03."], "outcome": "The top is a saddle that was converged on DFT's forces, with a negative curvature along its mode. DFT relaxations from its two sides gave the structures before and after it. Those could stop at 0.05 eV/Å, so either may be a shelf and no true minimum.", "top_above_the_reactants_eV": {"rev-vdW-DF2": 0.46, "r²SCAN+rVV10": 0.48, "optB88-vdW": 0.54, "RPBE": 0.62, "range": "0.16 eV, 30% of their mean size (0.08 eV without RPBE)"}, "reaction_energy_eV": {"rev-vdW-DF2": -0.59, "r²SCAN+rVV10": -0.7, "optB88-vdW": -0.48, "RPBE": -0.28, "range": "0.42 eV, 82% of their mean size (0.22 eV without RPBE)", "signs": "agree"}, "rates": {"about": "By transition-state theory, at kT/h over the highest in free energy of the top and the two sides, with no tunnelling, diffusion or count of equivalent paths. Where two fragments meet, a constant is per site, and is to be multiplied by both coverages. The adsorbate's atoms vibrate harmonically on a rigid slab, with imaginary modes and those under 50 cm⁻¹ raised to that, which understates the entropy of what is loosely bound.", "°C": [200, 300, 400], "forward": {"rev-vdW-DF2_zero_point_change_to_the_top_eV": -0.14, "rev-vdW-DF2_prefactor_over_the_top_at_300_°C_per_s": "1.0e+12", "log10_rate_constant_per_s": {"rev-vdW-DF2": [8.6, 9.2, 9.7], "r²SCAN+rVV10": [8.4, 9.1, 9.5], "optB88-vdW": [7.8, 8.5, 9.1], "RPBE": [6.9, 7.8, 8.4], "range": [1.7, 1.4, 1.3], "range_without_RPBE": [0.8, 0.7, 0.6]}}, "backward": {"rev-vdW-DF2_zero_point_change_to_the_top_eV": 0.02, "rev-vdW-DF2_prefactor_over_the_top_at_300_°C_per_s": "1.4e+13", "log10_rate_constant_per_s": {"rev-vdW-DF2": [1.7, 3.8, 5.2], "r²SCAN+rVV10": [0.3, 2.6, 4.2], "optB88-vdW": [2.0, 4.0, 5.4], "RPBE": [3.3, 5.1, 6.3], "range": [3.0, 2.5, 2.1], "range_without_RPBE": [1.7, 1.4, 1.2]}}}, "in_rev-vdW-DF2": {"apart": {"CH3N*": "N to 3 Mo", "CH2N*": "C to 3 Mo; N to 3 Mo", "H*": "H to 2 Mo"}, "along_the_path": {"before": {"eV_against_the_top_on_the_structures_mesh": -0.44, "parting_C1–H4_Å": 1.1, "bonded": "N to 3 Mo"}, "top": {"eV_against_the_top_on_the_structures_mesh": 0.0, "parting_C1–H4_Å": 1.59, "bonded": "C to 1 Mo; H to 1 Mo; N to 3 Mo"}, "after": {"eV_against_the_top_on_the_structures_mesh": -0.55, "parting_C1–H4_Å": 2.6, "bonded": "C to 1 Mo; H to 3 Mo; N to 3 Mo"}}, "at_the_top": {"bonds_to_the_slab_Å": {"C1–Mo(s)": [2.34], "H4–Mo(s)": [1.82], "N5–Mo(s)": [2.08, 2.1, 2.18]}, "own_bonds_Å": {"C1–H2": 1.1, "C1–H3": 1.1, "C1–N5": 1.39}, "bader_charge_e": -1.04, "bader_charges_e": {"C1": 0.3, "H2": 0.04, "H3": 0.05, "H4": -0.16, "N5": -1.26}, "work_function_eV": {"clean": 4.45, "with_it": 4.24}, "d_band_centre_of_the_bonded_atoms_when_clean_eV": -0.17, "largest_move_of_a_slab_atom_Å": 0.18, "wavenumbers_cm-1": "947i 170 248 350 405 421 484 855 1048 1114 1169 1430 1647 2941 3019", "structure_Å": "C1 0.00 0.00 1.68; H2 0.45 -0.86 2.19; H3 -0.87 0.42 2.20; H4 -0.67 -1.02 0.65; N5 0.88 0.90 1.09; Mo(s) -0.25 0.19 -0.64; Mo(s) 2.67 0.60 0.03; Mo(s) 0.67 2.70 0.07"}}, "run_times": ["a search for a fragment's poses with the learned potential PET-MAD (71 atoms): 100 s on 16 vCPUs (AMD EPYC).", "a search for a step's saddles with the learned potential PET-MAD (71 atoms): 675 s on 16 vCPUs (Intel Xeon).", "rev-vdW-DF2 search for a saddle and its ends in our DFT code, with the learned potential PET-MAD choosing the steps (71 atoms): 816 s on 16 vCPUs (AMD EPYC).", "rev-vdW-DF2 relaxation of a slab in our DFT code (66 atoms): 29 s on 16 vCPUs (AMD EPYC).", "rev-vdW-DF2 single point on a slab in our DFT code, with a search for lower electronic states, 3 runs (66 to 71 atoms): 16 to 356 s each on 16 vCPUs (AMD EPYC).", "r²SCAN+rVV10 single point on a slab in our DFT code, with a search for lower electronic states, 2 runs (66 to 71 atoms): 117 to 247 s each on 16 vCPUs (AMD EPYC, Intel Xeon).", "optB88-vdW single point on a slab in our DFT code, with a search for lower electronic states, 2 runs (66 to 71 atoms): 36 to 65 s each on 16 vCPUs (AMD EPYC).", "RPBE single point on a slab in our DFT code, with a search for lower electronic states, 2 runs (66 to 71 atoms): 34 to 94 s each on 16 vCPUs (AMD EPYC, Intel Xeon).", "searches for saddles and their ends with a learned potential, and not DFT (71 atoms): 18 s on one shared H100.", "rev-vdW-DF2 force constants of an adsorbate by finite differences in our DFT code (71 atoms): 436 s on 16 vCPUs (AMD EPYC)."]}